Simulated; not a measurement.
{"formula": "Sc6MgIr5", "space_group": "Immm", "property": "relaxed structure and formation energy", "method": {"name": "r²SCAN", "program": "our DFT code", "known_error": "On alloys and other crystals with few anions or none in our tests, it missed measured formation enthalpies by 0.05 eV per atom and volumes by 1.5% on average. Its competing phases and elements may have used any of our builds. Put on one zero, their energies agreed within 0.13 meV per atom in nine of ten, but about one magnetic run in fifty ended in another state."}, "notes": ["A learned potential took the relaxation's first steps, and DFT finished it. No distortion of lower symmetry was looked for, except any that an order of spins or orbitals brings, so the crystal may be unstable against one.", "The values with spin–orbit coupling rest on a further run, with no atom moved. All the others leave it out. In our tests on six compounds, our DFT code and VASP differed by 0.01 eV per atom on average in the coupling's effect on the formation energy.", "The hull is built from a list of measured and predicted phases of these elements, in the same method. Most of those were relaxed by a learned potential and then loosely by DFT, which in a few left the potential's cell as it was.", "In our tests the cohesive energies of 22 transition metals missed by 0.4 eV per atom on average, and a compound carries its elements' errors in proportion.", "The states at the Fermi level are averaged over about 0.1 eV.", "A label such as Sc1 counts that element's sites, in the structure's order.", "The formation energy is relative to hcp Sc (ferromagnetic in r²SCAN, unlike the real metal; the moments lower that metal by about 40 meV per Sc atom), hcp Mg and fcc Ir.", "Our list of phases has no other structure of this formula, so none was compared."], "structure": {"cell": {"a": 4.6, "b": 6.447, "c": 13.86}, "sites": [["Sc", "4g", 0, 0.261, 0], ["Sc", "8l", 0, 0.2447, 0.3288], ["Mg", "2b", 0, 0.5, 0.5], ["Ir", "2c", 0.5, 0.5, 0], ["Ir", "4i", 0, 0, 0.1624], ["Ir", "4j", 0.5, 0, 0.333]], "relaxed_in": "r²SCAN", "before_relaxation": {"source": "a calculated one from the Alexandria database", "space_group": "Immm", "cell": {"a": 4.644, "b": 6.42, "c": 13.993}, "sites": [["Sc", "4g", 0, 0.2605, 0], ["Sc", "8l", 0, 0.2449, 0.3289], ["Mg", "2b", 0, 0.5, 0.5], ["Ir", "2c", 0.5, 0.5, 0], ["Ir", "4i", 0, 0, 0.1623], ["Ir", "4j", 0.5, 0, 0.3331]]}}, "values": {"formation_energy_eV_per_atom": -0.963, "energy_above_hull_meV_per_atom": 15, "cohesive_energy_eV_per_atom": 6.09, "band_gap_eV": 0.0, "states_at_fermi_level_per_eV_per_atom": 0.35, "unenhanced_sommerfeld_coefficient_mJ_per_K2_per_mol_of_atoms": 0.82, "density_g_per_cm3": 10.14, "volume_Å3_per_atom": 17.13, "magnetic_order": "none", "formation_energy_with_spin_orbit_eV_per_atom": -0.951, "band_gap_with_spin_orbit_eV": 0.0, "states_at_fermi_level_with_spin_orbit_per_eV_per_atom": 0.31, "dimensions_of_bonding": 3, "is_polar": false, "nearest_neighbours_Å": {"Sc–Ir": 2.77, "Sc–Mg": 2.85}, "neighbours": {"Sc1": "6 Ir (2 at 2.77, 2 at 2.78 and 2 at 2.81 Å), 2 Mg at 2.85 Å and 6 Sc (1 at 3.08, 4 at 3.30 and 1 at 3.37 Å)", "Sc2": "7 Ir at 2.78 to 2.85 Å, 1 Mg at 2.89 Å and 6 Sc at 3.15 to 3.30 Å", "Mg": "8 Sc (4 at 2.85 and 4 at 2.89 Å) and 6 Ir at 3.22 Å", "Ir1": "8 Sc (4 at 2.77 and 4 at 2.85 Å), 2 Mg at 3.22 Å and 4 Ir at 3.26 Å", "Ir2": "8 Sc (2 at 2.79, 2 at 2.81 and 4 at 2.83 Å), 2 Mg at 3.22 Å and 4 Ir (2 at 3.22 and 2 at 3.30 Å)", "Ir3": "8 Sc (4 at 2.78 and 4 at 2.79 Å) and 6 Ir (2 at 3.22, 2 at 3.26 and 2 at 3.30 Å)"}, "lowest_mixture_of_other_formulas": [{"formula": "Sc4MgIr3", "space_group": "R-3m", "share_of_atoms": 0.667, "formation_energy_eV_per_atom": -0.906, "structure_is_by_analogy": true}, {"formula": "ScIr", "space_group": "Pm-3m", "share_of_atoms": 0.333, "formation_energy_eV_per_atom": -1.122, "structure_is_from": "the Materials Project"}], "energy_above_that_mixture_meV_per_atom": 15}, "notes_on_the_results": {"notes": ["The relaxed crystal is itself among the listed phases, one from Alexandria.", "No lower state came from starting with parallel spins."]}, "run_times": {"relaxation_and_ground_state": ["The learned potential PET-MAD, first guess at the structure, which DFT may not use (12 atoms): 13 s on 4 vCPUs (Intel Xeon).", "Our DFT code, r²SCAN single point, 4 runs (12 atoms): from 13 s (160 k-points, light settings) to 25 s (160 k-points, spin-polarised, light settings) on 4 vCPUs (AMD EPYC), summing to 69 s.", "Our DFT code, r²SCAN single point (12 atoms, 480 k-points): 12 s on 16 vCPUs (AMD EPYC).", "Our DFT code, r²SCAN relaxation, 2 runs (12 atoms): 13 s (192 k-points, 6 steps) and 16 s (480 k-points, 4 steps) on 16 vCPUs (AMD EPYC).", "Our DFT code, r²SCAN single point with band energies (12 atoms, 240 k-points, bands at 193 k-points): 9 s on 16 vCPUs (AMD EPYC).", "Our DFT code, r²SCAN single point with density of states (12 atoms, 135 k-points, 1,080-point k-mesh for the density of states): 11 s on 16 vCPUs (AMD EPYC).", "Our DFT code, r²SCAN+SOC single point with density of states (12 atoms, 135 k-points, 1,080-point k-mesh for the density of states): 48 s on 16 vCPUs (AMD EPYC).", "Together these used 35 vCPU-minutes."]}}